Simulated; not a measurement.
{"material": "amorphous TbYO₃ on GaN", "family": "amorphous insulators on GaN and silicon carbide", "design": {"channel": "GaN", "host": "Tb", "guest": "Y", "share": 0.5, "nitrogen": 0}, "what": "one cell of amorphous TbYO₃", "formula": "Tb19Y19O57", "method": "Quenched from the melt with the learned potential PET-MAD, which also gave the vibrations, and relaxed with its cell in r²SCAN (our DFT code). The gap with vibrations is from one snapshot, so its difference from the gap at rest is noisy. A gap is at Γ. It passes over one filled level for every 20 anions, and up to as many empty ones that are spread over fewer than ten atoms. The optical permittivity is from r²SCAN in VASP.", "check_against_measurements": {"summary": "Barriers for holes were compared with 18 photoemission values from three groups, mostly of simple oxides on GaN. A change of insulator within one group's values was 0.63 eV off, against 1.03 eV for predicting no change, but among the metal oxides alone it was hardly better than predicting no change. Barriers for electrons failed the same check (1.6 eV off, no better than no change), and oxynitrides, the interface's own dipole and the other properties are unchecked.", "properties": {"barrier for holes": {"bar": "missed, with an error in a change of 0.63 eV, where 0.5 was allowed and predicting no change gives 1.03", "least_change_taken_as_resolved": "0.65 eV"}}, "failed": {"barrier for electrons": "an error in a change of 1.63 eV, against a bar of 0.50 and 1.60 for predicting no change"}}, "known_limit": "Against 12 measured cases on GaN and SiC, ten of this method's conduction edges were within about 0.8 eV, as often high as low. MgO's was about 3 eV too low, and that of an oxide of Al and Ti 1.5 eV too high. So a change in the barrier for electrons between insulators was no better than predicting none. Where our DFT code holds a lanthanide's 4f shell in the core, it uses pslibrary's PAW files with an added f projector. That projector was set by agreement with VASP, so a repeat in VASP isn't wholly independent.", "caveats": ["The learned potential treated Tb as Y. DFT has Tb with its 4f shell in the core, so the edges leave out any 4f levels.", "By our own rule, a cell is partly crystallised if its cations' strongest Bragg peak is over half a perfect crystal's. Glassy ones have 0.15 to 0.4 of it, and some lie between.", "The hybrid's gaps of these glasses can miss those of real films by about 2 eV either way. Silica's is 9.9 eV against a measured 8.9 (Afanas'ev and Stesmans, 2000), and MgO's barriers on GaN are 2.3 eV for holes and 0.1 for electrons, against a measured 1.2 and 2.8 (Supardan and colleagues, 2019)."], "quench_ps": 13.8, "partly_crystallised": false, "density_g_cm3": 6.434, "optical_permittivity_zz": 3.836, "gap_ev": {"r2scan": 4.031, "hse06": 5.018, "dielectric_dependent_pbe0": 5.844, "dielectric_dependent_pbe0_with_vibrations": 5.676}, "cations": {"Tb": {"anions_around": 6.211, "median_bond_angstrom": 2.319}, "Y": {"anions_around": 6.053, "median_bond_angstrom": 2.278}}, "largest_force_left_ev_angstrom": 0.03, "structure_from_learned_potential": {"lattice_angstrom": [[11.253, 0.0, 0.0], [0.0, 11.253, 0.0], [0.0, 0.0, 11.253]], "sites_fractional": [["Tb", 0.5123, 0.9071, 0.4449], ["O", 0.7672, 0.3686, 0.0242], ["Tb", 0.0037, 0.0457, 0.8127], ["Tb", 0.8217, 0.4587, 0.3821], ["O", 0.7075, 0.7722, 0.7491], ["Tb", 0.5886, 0.4241, 0.1653], ["Tb", 0.3043, 0.8751, 0.8753], ["O", 0.5365, 0.275, 0.8688], ["O", 0.6668, 0.5123, 0.4971], ["Y", 0.8809, 0.7219, 0.8149], ["O", 0.1881, 0.5713, 0.2771], ["O", 0.254, 0.5224, 0.0381], ["O", 0.3963, 0.2453, 0.6516], ["Y", 0.1473, 0.1569, 0.0612], ["O", 0.2521, 0.4801, 0.7853], ["Tb", 0.7795, 0.9809, 0.0287], ["O", 0.9123, 0.8313, 0.9683], ["Tb", 0.5165, 0.9285, 0.1458], ["O", 0.199, 0.7584, 0.0021], ["O", 0.4145, 0.033, 0.8109], ["O", 0.7885, 0.0713, 0.7353], ["Y", 0.0725, 0.8736, 0.0863], ["O", 0.4299, 0.8075, 0.0203], ["Y", 0.3252, 0.6818, 0.15], ["Tb", 0.5764, 0.6405, 0.3575], ["Y", 0.9139, 0.9773, 0.3335], ["O", 0.1724, 0.021, 0.695], ["Y", 0.7531, 0.9147, 0.6174], ["O", 0.9914, 0.5599, 0.7722], ["O", 0.4545, 0.7295, 0.7664], ["O", 0.9376, 0.3711, 0.5167], ["Y", 0.5953, 0.1333, 0.743], ["O", 0.2683, 0.2515, 0.9168], ["O", 0.2014, 0.7484, 0.7625], ["Tb", 0.2176, 0.296, 0.7226], ["O", 0.7894, 0.0708, 0.2049], ["O", 0.2033, 0.2948, 0.2352], ["O", 0.0251, 0.2422, 0.7551], ["Y", 0.8606, 0.2493, 0.1412], ["Y", 0.3461, 0.0606, 0.6177], ["O", 0.7146, 0.3111, 0.2753], ["O", 0.5528, 0.0045, 0.607], ["Tb", 0.5782, 0.7157, 0.9258], ["O", 0.0286, 0.3095, 0.0336], ["O", 0.7439, 0.9678, 0.4328], ["Tb", 0.3792, 0.4173, 0.94], ["O", 0.1851, 0.3904, 0.5317], ["O", 0.2502, 0.139, 0.4265], ["Y", 0.1038, 0.4457, 0.1528], ["O", 0.5305, 0.5325, 0.9974], ["O", 0.1709, 0.6611, 0.5324], ["O", 0.3393, 0.0604, 0.1352], ["Tb", 0.1274, 0.8509, 0.6086], ["O", 0.4352, 0.5797, 0.5123], ["O", 0.527, 0.4894, 0.7303], ["O", 0.1494, 0.996, 0.9456], ["O", 0.9376, 0.7955, 0.2202], ["Tb", 0.0799, 0.2586, 0.403], ["O", 0.7954, 0.3629, 0.7608], ["Y", 0.1427, 0.6099, 0.9022], ["O", 0.7197, 0.5719, 0.2383], ["O", 0.5994, 0.0417, 0.0007], ["O", 0.6286, 0.7685, 0.501], ["O", 0.6667, 0.2315, 0.5639], ["Y", 0.826, 0.6736, 0.1033], ["Y", 0.039, 0.5202, 0.5831], ["O", 0.4463, 0.5479, 0.2482], ["Tb", 0.8591, 0.237, 0.6275], ["Y", 0.531, 0.373, 0.5636], ["O", 0.6783, 0.8109, 0.0777], ["Tb", 0.2242, 0.968, 0.335], ["O", 0.964, 0.3644, 0.2694], ["Tb", 0.3146, 0.483, 0.3925], ["Tb", 0.3256, 0.6237, 0.6689], ["O", 0.3209, 0.9028, 0.5024], ["O", 0.0665, 0.8912, 0.429], ["Tb", 0.6061, 0.6439, 0.641], ["O", 0.5181, 0.0603, 0.3167], ["O", 0.4497, 0.3019, 0.1063], ["O", 0.0742, 0.0416, 0.2136], ["O", 0.4733, 0.7976, 0.2832], ["O", 0.9259, 0.1403, 0.4468], ["O", 0.2007, 0.8091, 0.2306], ["Y", 0.6841, 0.1461, 0.377], ["O", 0.9902, 0.5644, 0.0275], ["O", 0.4547, 0.3424, 0.3877], ["O", 0.9453, 0.8706, 0.6914], ["Y", 0.3771, 0.2089, 0.2737], ["Y", 0.4344, 0.1458, 0.9743], ["Tb", 0.6552, 0.4276, 0.8711], ["O", 0.9371, 0.6045, 0.4422], ["Y", 0.0707, 0.7085, 0.3509], ["O", 0.9276, 0.0991, 0.9887], ["O", 0.7549, 0.609, 0.9192], ["Y", 0.9301, 0.401, 0.8935]]}, "structure_after_r2scan": {"lattice_angstrom": [[11.078, -0.018, 0.196], [-0.018, 11.722, 0.564], [0.196, 0.564, 11.202]], "sites_fractional": [["Tb", 0.5318, 0.9162, 0.4271], ["O", 0.7357, 0.3721, 0.0623], ["Tb", 0.0363, 0.0086, 0.7747], ["Tb", 0.8199, 0.4587, 0.4038], ["O", 0.7142, 0.7547, 0.7491], ["Tb", 0.5753, 0.4298, 0.1873], ["Tb", 0.3162, 0.859, 0.8435], ["O", 0.5079, 0.2578, 0.8631], ["O", 0.6656, 0.5114, 0.5145], ["Y", 0.8912, 0.7358, 0.8171], ["O", 0.1763, 0.5814, 0.2685], ["O", 0.2504, 0.5196, 0.0388], ["O", 0.3876, 0.2316, 0.64], ["Y", 0.0786, 0.1585, 0.0138], ["O", 0.2365, 0.472, 0.7894], ["Tb", 0.7943, 0.0085, 0.9692], ["O", 0.9378, 0.8672, 0.9328], ["Tb", 0.5295, 0.9119, 0.1023], ["O", 0.1991, 0.7555, 0.9829], ["O", 0.4114, 0.0234, 0.8462], ["O", 0.7727, 0.0437, 0.7503], ["Y", 0.085, 0.8736, 0.071], ["O", 0.4378, 0.79, 0.0079], ["Y", 0.3133, 0.6741, 0.1345], ["Tb", 0.5727, 0.645, 0.3653], ["Y", 0.9134, 0.9848, 0.3045], ["O", 0.2152, 0.9674, 0.6879], ["Y", 0.7443, 0.9084, 0.6198], ["O", 0.9817, 0.5722, 0.7851], ["O", 0.4574, 0.7115, 0.764], ["O", 0.9271, 0.3642, 0.5521], ["Y", 0.5736, 0.1059, 0.7637], ["O", 0.2446, 0.2496, 0.9288], ["O", 0.2027, 0.7297, 0.7474], ["Tb", 0.2213, 0.288, 0.7184], ["O", 0.8432, 0.0809, 0.1379], ["O", 0.2139, 0.3397, 0.2986], ["O", 0.0647, 0.1844, 0.6607], ["Y", 0.8496, 0.2606, 0.1937], ["Y", 0.3515, 0.0646, 0.5692], ["O", 0.7034, 0.3145, 0.3153], ["O", 0.5581, 0.994, 0.6153], ["Tb", 0.5858, 0.6969, 0.9222], ["O", 0.0013, 0.3268, 0.057], ["O", 0.7404, 0.9771, 0.427], ["Tb", 0.3651, 0.4121, 0.9417], ["O", 0.1824, 0.3999, 0.5504], ["O", 0.2327, 0.1267, 0.4196], ["Y", 0.1028, 0.4446, 0.1715], ["O", 0.528, 0.5181, 0.993], ["O", 0.1721, 0.6527, 0.5223], ["O", 0.385, 0.046, 0.1734], ["Tb", 0.147, 0.8351, 0.58], ["O", 0.4352, 0.5667, 0.5109], ["O", 0.5103, 0.475, 0.7393], ["O", 0.1551, 0.003, 0.9308], ["O", 0.9374, 0.8044, 0.2105], ["Tb", 0.0691, 0.2585, 0.4406], ["O", 0.8074, 0.3722, 0.8052], ["Y", 0.1403, 0.6078, 0.9002], ["O", 0.717, 0.5738, 0.248], ["O", 0.6061, 0.0595, 0.977], ["O", 0.6251, 0.766, 0.5105], ["O", 0.6709, 0.2411, 0.6104], ["Y", 0.8222, 0.6908, 0.1165], ["Y", 0.0325, 0.5187, 0.5985], ["O", 0.4431, 0.5713, 0.2465], ["Tb", 0.8621, 0.236, 0.7024], ["Y", 0.525, 0.3751, 0.5713], ["O", 0.6946, 0.823, 0.0351], ["Tb", 0.2341, 0.971, 0.3035], ["O", 0.9618, 0.3773, 0.2957], ["Tb", 0.3007, 0.4853, 0.3921], ["Tb", 0.3284, 0.6074, 0.6677], ["O", 0.3309, 0.9005, 0.4751], ["O", 0.0635, 0.8895, 0.4063], ["Tb", 0.6151, 0.6308, 0.6496], ["O", 0.5018, 0.109, 0.4012], ["O", 0.44, 0.3027, 0.1095], ["O", 0.0879, 0.0351, 0.1777], ["O", 0.5357, 0.8163, 0.2746], ["O", 0.9056, 0.1551, 0.3775], ["O", 0.2139, 0.811, 0.2167], ["Y", 0.6864, 0.1595, 0.4412], ["O", 0.9906, 0.5851, 0.0511], ["O", 0.4592, 0.3618, 0.3813], ["O", 0.9535, 0.8661, 0.668], ["Y", 0.3759, 0.223, 0.2928], ["Y", 0.4042, 0.1402, 0.9908], ["Tb", 0.6314, 0.3877, 0.8896], ["O", 0.936, 0.5996, 0.4503], ["Y", 0.0662, 0.7124, 0.3446], ["O", 0.9404, 0.1377, 0.8838], ["O", 0.7712, 0.6135, 0.946], ["Y", 0.889, 0.4574, 0.9501]]}, "run_times": ["r²SCAN and HSE06 on the channel's crystal in our DFT code (4 atoms): 11 s on 16 vCPUs (Intel Xeon).", "melt, quench and vibrations of the glass with PET-MAD, 6 runs (95 atoms): 1,433 to 2,100 s each on 4 vCPUs (AMD EPYC).", "r²SCAN relaxation of the glass in our DFT code, 6 runs (95 atoms): 122 to 414 s each on 16 vCPUs (AMD EPYC, Intel Xeon).", "levels of the glass in our DFT code, once with HSE06 and twice with dielectric-dependent PBE0, 6 runs (95 atoms): 198 to 350 s each on 16 vCPUs (AMD EPYC, Intel Xeon).", "melt and quench of the insulator on the channel with PET-MAD, 10 runs (277 atoms): 621 to 1,674 s each on 16 vCPUs (AMD EPYC, Intel Xeon).", "r²SCAN relaxation of the stack in our DFT code, 10 runs (367 atoms): 305 to 1,172 s each on 16 vCPUs (AMD EPYC, Intel Xeon)."]}